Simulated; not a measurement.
{"formula": "Li5GaS4", "space_group": "P2_1/m", "property": "spin–orbit splittings at the band edges", "method": {"name": "r²SCAN with spin–orbit coupling", "program": "dft", "known_error": "In our tests on 11 semiconductors with no atom heavier than tellurium, r²SCAN's split-off energies were typically 5% under the measured ones (in Carrier and Wei, arXiv:cond-mat/0403409), while its gaps are usually too narrow, and its spin splittings have had only one test against measurement (Sakano et al., arXiv:1205.3005)."}, "notes": ["The bands, and so the gap, were made self-consistent with spin–orbit coupling, with no atom moved.", "The crystal has an inversion, which with time reversal keeps every level twofold, so no band's spins are split.", "Coordinates of k are in the reciprocal axes of the conventional cell.", "The remaining notes are on the crystal's structure and ground state.", "The gap in r²SCAN is typically 20 to 30% too narrow, by our tests."], "structure": {"cell": {"a": 6.246, "b": 7.815, "c": 6.871, "beta": 90.67}, "sites": [["Li", "2a", 0, 0, 0], ["Li", "2e", 0.0085, 0.25, 0.4606], ["Li", "2e", 0.3448, 0.25, 0.8335], ["Li", "4f", 0.3549, 0.5134, 0.3337], ["Ga", "2e", 0.6287, 0.25, 0.1718], ["S", "2e", 0.2613, 0.25, 0.1733], ["S", "2e", 0.7527, 0.25, 0.8632], ["S", "4f", 0.2432, 0.5137, 0.669]], "relaxed_in": "r²SCAN", "starting_structure": "a calculated one from the Open Quantum Materials Database"}, "values": {"r²SCAN_gap_without_the_coupling_eV": 3.37, "r²SCAN_gap_with_the_coupling_eV": 3.37, "valence_top_at": "Γ", "conduction_bottom_at": "zone-boundary point k = (0, 0, 0.5)", "valence_spin_splitting_meV": 0, "valence_spin_splitting_coefficient_α_eV_Å": 0, "conduction_spin_splitting_meV": 0, "conduction_spin_splitting_coefficient_α_eV_Å": 0}, "ground_state": {"method": "r²SCAN", "program": "dft", "energy_above_hull_meV_per_atom": 15, "magnetic_order": "none"}, "notes_on_the_results": {"notes": ["Without the coupling, neither edge is a threefold level that lies clear of the other bands, so no split-off energy is given."]}, "run_times": {"this_property": ["r²SCAN+SOC single point with band energies (20 atoms, 36 k-points, with a search for the band edges over many further k-points): 12 s on 16 vCPUs (AMD EPYC)."]}}